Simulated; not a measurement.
{"formula": "Zn2VN3", "space_group": "Cmc2_1", "property": "infrared spectrum", "method": {"name": "r²SCAN, from the harmonic vibrations at Γ and the Born charges", "program": "dft", "known_error": "In our tests of r²SCAN on 200 measured infrared and Raman lines of 41 crystals, half of the frequencies were within 1.6% and nine in ten within 7%, soft ones worst, but no intensity was compared with a measurement."}, "notes": ["By symmetry, the optical modes are 8A2, seen in Raman spectra alone; and 9A1 + 7B1 + 9B2, seen in both Raman and infrared spectra.", "Only a few kinds of bond are examined in naming a mode's motion, so it may also stretch others.", "The lines are at their harmonic, transverse frequencies. Stability away from Γ wasn't calculated. Intensities are areas, averaged over directions and for a mole of the formula as it's written. A relative one has the largest as 100, and is null where symmetry forbids the line. Brackets give the direction of the field that is absorbed. Only the main shares of the kinetic energy are given.", "The remaining notes are on the crystal's structure and ground state.", "The gap in r²SCAN is typically 20 to 30% too narrow, by our tests."], "structure": {"cell": {"a": 9.475, "b": 5.555, "c": 5.225}, "sites": [["Zn", "8b", 0.1665, 0.1642, 0], ["V", "4a", 0, 0.337, 0.4885], ["N", "4a", 0, 0.3548, 0.8453], ["N", "8b", 0.1524, 0.1803, 0.3869]], "relaxed_in": "r²SCAN", "starting_structure": "a calculated one from the Materials Project"}, "values": {"infrared_active_lines": 25, "strongest_line_cm-1": 727, "its_intensity_km_per_mol": 2373, "total_intensity_km_per_mol": 8595, "highest_polar_longitudinal_frequency_cm-1": 872, "lines": [{"frequency_cm-1": 113, "symmetry": "A2", "relative_intensity": null, "raman_active": true, "kinetic_energy": "Zn 84%"}, {"frequency_cm-1": 119, "symmetry": "A1 (∥ c)", "relative_intensity": 0, "raman_active": true, "kinetic_energy": "Zn 80%"}, {"frequency_cm-1": 149, "symmetry": "A2", "relative_intensity": null, "raman_active": true, "kinetic_energy": "Zn 96%"}, {"frequency_cm-1": 150, "symmetry": "B1 (∥ a)", "relative_intensity": 0, "raman_active": true, "kinetic_energy": "Zn 95%"}, {"frequency_cm-1": 167, "symmetry": "B2 (∥ b)", "relative_intensity": 0, "raman_active": true, "kinetic_energy": "Zn 93%"}, {"frequency_cm-1": 177, "symmetry": "A2", "relative_intensity": null, "raman_active": true, "kinetic_energy": "Zn 85%"}, {"frequency_cm-1": 185, "symmetry": "A1 (∥ c)", "relative_intensity": 0, "raman_active": true, "kinetic_energy": "Zn 94%"}, {"frequency_cm-1": 189, "symmetry": "B1 (∥ a)", "relative_intensity": 0, "raman_active": true, "kinetic_energy": "Zn 94%"}, {"frequency_cm-1": 192, "symmetry": "B2 (∥ b)", "relative_intensity": 0, "raman_active": true, "kinetic_energy": "Zn 82%"}, {"frequency_cm-1": 204, "symmetry": "A1 (∥ c)", "relative_intensity": 6, "raman_active": true, "kinetic_energy": "V 46%, Zn 40%"}, {"frequency_cm-1": 248, "symmetry": "B2 (∥ b)", "relative_intensity": 10, "raman_active": true, "kinetic_energy": "Zn 49%, V 34%, N 17%"}, {"frequency_cm-1": 255, "symmetry": "B1 (∥ a)", "relative_intensity": 13, "raman_active": true, "kinetic_energy": "Zn 44%, V 36%, N 21%"}, {"frequency_cm-1": 278, "symmetry": "A2", "relative_intensity": null, "raman_active": true, "kinetic_energy": "V 55%, N 23%, Zn 22%"}, {"frequency_cm-1": 304, "symmetry": "A1 (∥ c)", "relative_intensity": 0, "raman_active": true, "kinetic_energy": "V 60%, N 24%, Zn 16%"}, {"frequency_cm-1": 342, "symmetry": "B2 (∥ b)", "relative_intensity": 0, "raman_active": true, "kinetic_energy": "V 66%, N 24%"}, {"frequency_cm-1": 416, "symmetry": "A2", "relative_intensity": null, "raman_active": true, "kinetic_energy": "N 94%"}, {"frequency_cm-1": 435, "symmetry": "A1 (∥ c)", "relative_intensity": 28, "raman_active": true, "kinetic_energy": "N 84%"}, {"frequency_cm-1": 455, "symmetry": "B1 (∥ a)", "relative_intensity": 0, "raman_active": true, "kinetic_energy": "N 97%"}, {"frequency_cm-1": 465, "symmetry": "B1 (∥ a)", "relative_intensity": 9, "raman_active": true, "kinetic_energy": "N 94%"}, {"frequency_cm-1": 478, "symmetry": "A2", "relative_intensity": null, "raman_active": true, "kinetic_energy": "N 96%"}, {"frequency_cm-1": 480, "symmetry": "B2 (∥ b)", "relative_intensity": 7, "raman_active": true, "kinetic_energy": "N 88%"}, {"frequency_cm-1": 499, "symmetry": "A2", "relative_intensity": null, "raman_active": true, "kinetic_energy": "N 96%"}, {"frequency_cm-1": 505, "symmetry": "B1 (∥ a)", "relative_intensity": 9, "raman_active": true, "kinetic_energy": "N 90%"}, {"frequency_cm-1": 534, "symmetry": "A1 (∥ c)", "relative_intensity": 3, "raman_active": true, "kinetic_energy": "N 87%"}, {"frequency_cm-1": 534, "symmetry": "B2 (∥ b)", "relative_intensity": 3, "raman_active": true, "kinetic_energy": "N 94%"}, {"frequency_cm-1": 563, "symmetry": "A1 (∥ c)", "relative_intensity": 4, "raman_active": true, "kinetic_energy": "N 86%", "motion": "stretches V–N"}, {"frequency_cm-1": 610, "symmetry": "A1 (∥ c)", "relative_intensity": 78, "raman_active": true, "kinetic_energy": "N 82%, V 17%", "motion": "stretches V–N"}, {"frequency_cm-1": 626, "symmetry": "B2 (∥ b)", "relative_intensity": 12, "raman_active": true, "kinetic_energy": "N 75%, V 25%", "motion": "stretches V–N"}, {"frequency_cm-1": 665, "symmetry": "B2 (∥ b)", "relative_intensity": 71, "raman_active": true, "kinetic_energy": "N 77%, V 23%", "motion": "stretches V–N"}, {"frequency_cm-1": 727, "symmetry": "B1 (∥ a)", "relative_intensity": 100, "raman_active": true, "kinetic_energy": "N 73%, V 27%", "motion": "stretches V–N"}, {"frequency_cm-1": 731, "symmetry": "A2", "relative_intensity": null, "raman_active": true, "kinetic_energy": "N 73%, V 27%", "motion": "stretches V–N"}, {"frequency_cm-1": 826, "symmetry": "B2 (∥ b)", "relative_intensity": 3, "raman_active": true, "kinetic_energy": "N 99%", "motion": "stretches V–N"}, {"frequency_cm-1": 835, "symmetry": "A1 (∥ c)", "relative_intensity": 6, "raman_active": true, "kinetic_energy": "N 89%", "motion": "stretches V–N"}]}, "ground_state": {"method": "r²SCAN", "program": "dft", "energy_above_hull_meV_per_atom": 0, "magnetic_order": "none"}, "notes_on_the_results": {"notes": ["The Born charges, as means over directions and each element's atoms, are 2.24 for Zn, 4.34 for V and −2.94 for N. A line's dipole needn't follow from the mean Born charges, since their principal values run from −5.66 to −1.21 for N."]}, "run_times": {"this_property": ["r²SCAN DFPT Γ-point phonons, permittivity and Born charges with their ground state (12 atoms, 5×5×5 k-mesh, further k-points of its own for the field's response): 2.1 min on 4 vCPUs (Intel Xeon 6975P-C)."]}}